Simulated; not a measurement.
{"material": "amorphous Al₀.₆Zr₀.₄O₁.₄₆N₀.₁₆ on GaN", "family": "amorphous insulators on GaN and silicon carbide", "design": {"channel": "GaN", "host": "Al", "guest": "Zr", "share": 0.4, "nitrogen": 0.1}, "what": "one periodic stack of amorphous Al₀.₆Zr₀.₄O₁.₄₆N₀.₁₆ and GaN(0001), with two interfaces", "formula": "Al27Ga120Zr18H18N127O75", "method": "Quenched from the melt with the learned potential PET-MAD, and partly relaxed in r²SCAN with the channel's inner planes held. The barriers use this stack's line-up, HSE06 edges for the channel, and dielectric-dependent PBE0 edges for the vibrating glass. The channel is two mirrored halves, whose backs are capped with hydrogen and face each other across a gap.", "check_against_measurements": {"summary": "Barriers for holes were compared with 18 photoemission values from three groups, mostly of simple oxides on GaN. A change of insulator within one group's values was 0.63 eV off, against 1.03 eV for predicting no change, but among the metal oxides alone it was hardly better than predicting no change. Barriers for electrons failed the same check (1.6 eV off, no better than no change), and oxynitrides, the interface's own dipole and the other properties are unchecked.", "properties": {"barrier for holes": {"bar": "missed, with an error in a change of 0.63 eV, where 0.5 was allowed and predicting no change gives 1.03", "least_change_taken_as_resolved": "0.65 eV"}}, "failed": {"barrier for electrons": "an error in a change of 1.63 eV, against a bar of 0.50 and 1.60 for predicting no change"}}, "known_limit": "Against 12 measured cases on GaN and SiC, ten of this method's conduction edges were within about 0.8 eV, as often high as low. MgO's was about 3 eV too low, and that of an oxide of Al and Ti 1.5 eV too high. So a change in the barrier for electrons between insulators was no better than predicting none.", "caveats": ["By our own rule, a cell is partly crystallised if its cations' strongest Bragg peak is over half a perfect crystal's. Glassy ones have 0.15 to 0.4 of it, and some lie between.", "The hybrid's gaps of these glasses can miss those of real films by about 2 eV either way. Silica's is 9.9 eV against a measured 8.9 (Afanas'ev and Stesmans, 2000), and MgO's barriers on GaN are 2.3 eV for holes and 0.1 for electrons, against a measured 1.2 and 2.8 (Supardan and colleagues, 2019)."], "against_photoemission": "This very pair wasn't compared. In the check's Al₂O₃ on GaN, the insulator's conduction edge over the channel's valence edge is 0.13 eV above the median of 3 series of measurements (whose values span 0.8 eV), and the barrier for holes is within 0.1 eV of the median of 2 series of measurements (whose values span 0.8 eV). In the check's Al₀.₆₄Ti₀.₃₆O₁.₆₈ on GaN, the insulator's conduction edge over the channel's valence edge is 1.55 eV above one group's measured value, and the barrier for holes is 0.66 eV above one group's measured value. Nitrogen moves the valence edge, and this design may miss by another amount.", "quench_ps": 13.8, "partly_crystallised": false, "strongest_bragg_peak_of_the_cations": 0.236, "barriers_ev": {"electrons": 2.007, "holes": 0.593}, "r2scan_gap_at_one_k_point_ev": 1.861, "largest_force_left_ev_angstrom": 0.101, "structure_from_learned_potential": {"lattice_angstrom": [[9.567, 5.524, 0.0], [-9.567, 5.524, 0.0], [0.0, 0.0, 46.056]], "sites_fractional": [["Ga", 0.9922, 0.4969, 0.6084], ["Ga", 0.1631, 0.836, 0.6094], ["Ga", 0.9932, 0.0001, 0.6094], ["Ga", 0.1656, 0.3389, 0.6069], ["Ga", 0.3304, 0.6662, 0.6084], ["Ga", 0.3242, 0.1678, 0.6091], ["Ga", 0.4952, 0.5012, 0.6102], ["Ga", 0.6631, 0.832, 0.6093], ["Ga", 0.494, 0.9986, 0.6091], ["Ga", 0.6593, 0.3352, 0.6079], ["Ga", 0.83, 0.6688, 0.6113], ["Ga", 0.8291, 0.1698, 0.609], ["N", 0.162, 0.6666, 0.5961], ["N", 0.3297, 0.002, 0.5954], ["N", 0.1587, 0.167, 0.5949], ["N", 0.333, 0.5028, 0.594], ["N", 0.4973, 0.8346, 0.5953], ["N", 0.4915, 0.3332, 0.5954], ["N", 0.6631, 0.666, 0.5957], ["N", 0.8277, 0.0017, 0.5957], ["N", 0.66, 0.1663, 0.5956], ["N", 0.8282, 0.5023, 0.5947], ["N", 0.9965, 0.8354, 0.5957], ["N", 0.996, 0.3335, 0.5946], ["Ga", 0.1661, 0.6667, 0.5531], ["Ga", 0.333, 0.0003, 0.5529], ["Ga", 0.1656, 0.1663, 0.5527], ["Ga", 0.3342, 0.5006, 0.5523], ["Ga", 0.5001, 0.8337, 0.5529], ["Ga", 0.4986, 0.3334, 0.553], ["Ga", 0.6664, 0.6663, 0.5533], ["Ga", 0.8326, 0.0002, 0.5531], ["Ga", 0.6657, 0.1664, 0.5529], ["Ga", 0.8328, 0.5009, 0.5528], ["Ga", 0.9992, 0.8332, 0.5532], ["Ga", 0.9994, 0.3333, 0.5525], ["N", 0.0, 0.5, 0.5389], ["N", 0.1667, 0.8333, 0.5389], ["N", 0.0, 0.0, 0.5389], ["N", 0.1667, 0.3333, 0.5389], ["N", 0.3333, 0.6667, 0.5389], ["N", 0.3333, 0.1667, 0.5389], ["N", 0.5, 0.5, 0.5389], ["N", 0.6667, 0.8333, 0.5389], ["N", 0.5, 0.0, 0.5389], ["N", 0.6667, 0.3333, 0.5389], ["N", 0.8333, 0.6667, 0.5389], ["N", 0.8333, 0.1667, 0.5389], ["Ga", 0.0, 0.5, 0.4964], ["Ga", 0.1667, 0.8333, 0.4964], ["Ga", 0.0, 0.0, 0.4964], ["Ga", 0.1667, 0.3333, 0.4964], ["Ga", 0.3333, 0.6667, 0.4964], ["Ga", 0.3333, 0.1667, 0.4964], ["Ga", 0.5, 0.5, 0.4964], ["Ga", 0.6667, 0.8333, 0.4964], ["Ga", 0.5, 0.0, 0.4964], ["Ga", 0.6667, 0.3333, 0.4964], ["Ga", 0.8333, 0.6667, 0.4964], ["Ga", 0.8333, 0.1667, 0.4964], ["N", 0.1667, 0.6667, 0.4825], ["N", 0.3333, 1.0, 0.4825], ["N", 0.1667, 0.1667, 0.4825], ["N", 0.3333, 0.5, 0.4825], ["N", 0.5, 0.8333, 0.4825], ["N", 0.5, 0.3333, 0.4825], ["N", 0.6667, 0.6667, 0.4825], ["N", 0.8333, 1.0, 0.4825], ["N", 0.6667, 0.1667, 0.4825], ["N", 0.8333, 0.5, 0.4825], ["N", 0.0, 0.8333, 0.4825], ["N", 1.0, 0.3333, 0.4825], ["Ga", 0.1667, 0.6667, 0.44], ["Ga", 0.3333, 1.0, 0.44], ["Ga", 0.1667, 0.1667, 0.44], ["Ga", 0.3333, 0.5, 0.44], ["Ga", 0.5, 0.8333, 0.44], ["Ga", 0.5, 0.3333, 0.44], ["Ga", 0.6667, 0.6667, 0.44], ["Ga", 0.8333, 1.0, 0.44], ["Ga", 0.6667, 0.1667, 0.44], ["Ga", 0.8333, 0.5, 0.44], ["Ga", 0.0, 0.8333, 0.44], ["Ga", 1.0, 0.3333, 0.44], ["N", 0.0, 0.5, 0.4261], ["N", 0.1667, 0.8333, 0.4261], ["N", 0.0, 0.0, 0.4261], ["N", 0.1667, 0.3333, 0.4261], ["N", 0.3333, 0.6667, 0.4261], ["N", 0.3333, 0.1667, 0.4261], ["N", 0.5, 0.5, 0.4261], ["N", 0.6667, 0.8333, 0.4261], ["N", 0.5, 0.0, 0.4261], ["N", 0.6667, 0.3333, 0.4261], ["N", 0.8333, 0.6667, 0.4261], ["N", 0.8333, 0.1667, 0.4261], ["Ga", 0.0, 0.5, 0.3836], ["Ga", 0.1667, 0.8333, 0.3836], ["Ga", 0.0, 0.0, 0.3836], ["Ga", 0.1667, 0.3333, 0.3836], ["Ga", 0.3333, 0.6667, 0.3836], ["Ga", 0.3333, 0.1667, 0.3836], ["Ga", 0.5, 0.5, 0.3836], ["Ga", 0.6667, 0.8333, 0.3836], ["Ga", 0.5, 0.0, 0.3836], ["Ga", 0.6667, 0.3333, 0.3836], ["Ga", 0.8333, 0.6667, 0.3836], ["Ga", 0.8333, 0.1667, 0.3836], ["N", 0.1667, 0.6667, 0.3697], ["N", 0.3333, 1.0, 0.3697], ["N", 0.1667, 0.1667, 0.3697], ["N", 0.3333, 0.5, 0.3697], ["N", 0.5, 0.8333, 0.3697], ["N", 0.5, 0.3333, 0.3697], ["N", 0.6667, 0.6667, 0.3697], ["N", 0.8333, 1.0, 0.3697], ["N", 0.6667, 0.1667, 0.3697], ["N", 0.8333, 0.5, 0.3697], ["N", 0.0, 0.8333, 0.3697], ["N", 1.0, 0.3333, 0.3697], ["H", 0.3333, 1.0, 0.3476], ["H", 0.1667, 0.1667, 0.3476], ["H", 0.3333, 0.5, 0.3476], ["H", 0.5, 0.8333, 0.3476], ["H", 0.6667, 0.6667, 0.3476], ["H", 0.6667, 0.1667, 0.3476], ["H", 0.8333, 0.5, 0.3476], ["H", 0.0, 0.8333, 0.3476], ["H", 1.0, 0.3333, 0.3476], ["Ga", 0.0074, 0.5059, 0.0025], ["Ga", 0.1653, 0.8312, 0.9975], ["Ga", 0.0017, 0.9986, 0.0021], ["Ga", 0.175, 0.3389, 0.0019], ["Ga", 0.3401, 0.6783, 0.9985], ["Ga", 0.3347, 0.1678, 0.9977], ["Ga", 0.5041, 0.5026, 0.9982], ["Ga", 0.6711, 0.8415, 0.0011], ["Ga", 0.5074, 0.0116, 0.9997], ["Ga", 0.6768, 0.3412, 0.0007], ["Ga", 0.8365, 0.6676, 0.002], ["Ga", 0.8431, 0.1728, 0.0022], ["N", 0.1733, 0.6746, 0.0144], ["N", 0.334, 0.0012, 0.0112], ["N", 0.1703, 0.1682, 0.0136], ["N", 0.3404, 0.5096, 0.0131], ["N", 0.5058, 0.8437, 0.0141], ["N", 0.5025, 0.3332, 0.013], ["N", 0.6678, 0.6707, 0.013], ["N", 0.8381, 0.0041, 0.0153], ["N", 0.6743, 0.1716, 0.0141], ["N", 0.8404, 0.5042, 0.0157], ["N", 0.0052, 0.8347, 0.0148], ["N", 0.0076, 0.3379, 0.0154], ["Ga", 0.1682, 0.6686, 0.0564], ["Ga", 0.3328, 0.9998, 0.0553], ["Ga", 0.1676, 0.1668, 0.0564], ["Ga", 0.3351, 0.5023, 0.0559], ["Ga", 0.5003, 0.8344, 0.0563], ["Ga", 0.4999, 0.3332, 0.0557], ["Ga", 0.6661, 0.6667, 0.0561], ["Ga", 0.8337, 0.0002, 0.0572], ["Ga", 0.6674, 0.1671, 0.0565], ["Ga", 0.8341, 0.5002, 0.0573], ["Ga", 0.0013, 0.8331, 0.0567], ["Ga", 0.0011, 0.334, 0.0573], ["N", 0.0, 0.5, 0.0703], ["N", 0.1667, 0.8333, 0.0703], ["N", 0.0, 0.0, 0.0703], ["N", 0.1667, 0.3333, 0.0703], ["N", 0.3333, 0.6667, 0.0703], ["N", 0.3333, 0.1667, 0.0703], ["N", 0.5, 0.5, 0.0703], ["N", 0.6667, 0.8333, 0.0703], ["N", 0.5, 0.0, 0.0703], ["N", 0.6667, 0.3333, 0.0703], ["N", 0.8333, 0.6667, 0.0703], ["N", 0.8333, 0.1667, 0.0703], ["Ga", 0.0, 0.5, 0.1128], ["Ga", 0.1667, 0.8333, 0.1128], ["Ga", 0.0, 0.0, 0.1128], ["Ga", 0.1667, 0.3333, 0.1128], ["Ga", 0.3333, 0.6667, 0.1128], ["Ga", 0.3333, 0.1667, 0.1128], ["Ga", 0.5, 0.5, 0.1128], ["Ga", 0.6667, 0.8333, 0.1128], ["Ga", 0.5, 0.0, 0.1128], ["Ga", 0.6667, 0.3333, 0.1128], ["Ga", 0.8333, 0.6667, 0.1128], ["Ga", 0.8333, 0.1667, 0.1128], ["N", 0.1667, 0.6667, 0.1267], ["N", 0.3333, 1.0, 0.1267], ["N", 0.1667, 0.1667, 0.1267], ["N", 0.3333, 0.5, 0.1267], ["N", 0.5, 0.8333, 0.1267], ["N", 0.5, 0.3333, 0.1267], ["N", 0.6667, 0.6667, 0.1267], ["N", 0.8333, 1.0, 0.1267], ["N", 0.6667, 0.1667, 0.1267], ["N", 0.8333, 0.5, 0.1267], ["N", 0.0, 0.8333, 0.1267], ["N", 1.0, 0.3333, 0.1267], ["Ga", 0.1667, 0.6667, 0.1692], ["Ga", 0.3333, 1.0, 0.1692], ["Ga", 0.1667, 0.1667, 0.1692], ["Ga", 0.3333, 0.5, 0.1692], ["Ga", 0.5, 0.8333, 0.1692], ["Ga", 0.5, 0.3333, 0.1692], ["Ga", 0.6667, 0.6667, 0.1692], ["Ga", 0.8333, 1.0, 0.1692], ["Ga", 0.6667, 0.1667, 0.1692], ["Ga", 0.8333, 0.5, 0.1692], ["Ga", 0.0, 0.8333, 0.1692], ["Ga", 1.0, 0.3333, 0.1692], ["N", 0.0, 0.5, 0.1831], ["N", 0.1667, 0.8333, 0.1831], ["N", 0.0, 0.0, 0.1831], ["N", 0.1667, 0.3333, 0.1831], ["N", 0.3333, 0.6667, 0.1831], ["N", 0.3333, 0.1667, 0.1831], ["N", 0.5, 0.5, 0.1831], ["N", 0.6667, 0.8333, 0.1831], ["N", 0.5, 0.0, 0.1831], ["N", 0.6667, 0.3333, 0.1831], ["N", 0.8333, 0.6667, 0.1831], ["N", 0.8333, 0.1667, 0.1831], ["Ga", 0.0, 0.5, 0.2256], ["Ga", 0.1667, 0.8333, 0.2256], ["Ga", 0.0, 0.0, 0.2256], ["Ga", 0.1667, 0.3333, 0.2256], ["Ga", 0.3333, 0.6667, 0.2256], ["Ga", 0.3333, 0.1667, 0.2256], ["Ga", 0.5, 0.5, 0.2256], ["Ga", 0.6667, 0.8333, 0.2256], ["Ga", 0.5, 0.0, 0.2256], ["Ga", 0.6667, 0.3333, 0.2256], ["Ga", 0.8333, 0.6667, 0.2256], ["Ga", 0.8333, 0.1667, 0.2256], ["N", 0.1667, 0.6667, 0.2395], ["N", 0.3333, 1.0, 0.2395], ["N", 0.1667, 0.1667, 0.2395], ["N", 0.3333, 0.5, 0.2395], ["N", 0.5, 0.8333, 0.2395], ["N", 0.5, 0.3333, 0.2395], ["N", 0.6667, 0.6667, 0.2395], ["N", 0.8333, 1.0, 0.2395], ["N", 0.6667, 0.1667, 0.2395], ["N", 0.8333, 0.5, 0.2395], ["N", 0.0, 0.8333, 0.2395], ["N", 1.0, 0.3333, 0.2395], ["H", 0.3333, 1.0, 0.2616], ["H", 0.1667, 0.1667, 0.2616], ["H", 0.3333, 0.5, 0.2616], ["H", 0.5, 0.8333, 0.2616], ["H", 0.6667, 0.6667, 0.2616], ["H", 0.6667, 0.1667, 0.2616], ["H", 0.8333, 0.5, 0.2616], ["H", 0.0, 0.8333, 0.2616], ["H", 1.0, 0.3333, 0.2616], ["Al", 0.9788, 0.5224, 0.7621], ["O", 0.3739, 0.8451, 0.7754], ["O", 0.711, 0.9527, 0.6968], ["Al", 0.4285, 0.5308, 0.8928], ["O", 0.4865, 0.4952, 0.6512], ["O", 0.662, 0.8363, 0.6497], ["O", 0.8553, 0.6954, 0.7687], ["O", 0.8237, 0.2011, 0.6486], ["O", 0.3578, 0.6381, 0.9035], ["Zr", 0.1095, 0.3222, 0.7308], ["O", 0.7213, 0.3547, 0.9625], ["O", 0.2896, 0.1313, 0.8103], ["Zr", 0.2716, 0.7056, 0.7332], ["Al", 0.9065, 0.8, 0.8224], ["Zr", 0.7973, 0.0158, 0.7408], ["Al", 0.9072, 0.9006, 0.8923], ["O", 0.5334, 0.0486, 0.9567], ["N", 0.8335, 0.682, 0.6523], ["N", 0.7446, 0.622, 0.8259], ["Al", 0.4686, 0.31, 0.8896], ["Al", 0.5186, 0.8147, 0.7819], ["Zr", 0.3591, 0.2263, 0.724], ["Zr", 0.1254, 0.1806, 0.6727], ["O", 0.9112, 0.3545, 0.8597], ["O", 0.8361, 0.7478, 0.9146], ["O", 0.8958, 0.183, 0.9622], ["Zr", 0.5, 0.8264, 0.6735], ["O", 0.4568, 0.5618, 0.8543], ["O", 0.1703, 0.8444, 0.6502], ["O", 0.8426, 0.6608, 0.9629], ["O", 0.4432, 0.8143, 0.8514], ["O", 0.1797, 0.6806, 0.6961], ["O", 0.1033, 0.7106, 0.7544], ["Al", 0.6436, 0.2188, 0.9375], ["O", 0.7924, 0.4288, 0.7593], ["O", 0.4262, 0.6436, 0.697], ["O", 0.2158, 0.369, 0.8043], ["Zr", 0.2668, 0.0055, 0.9213], ["O", 0.8688, 0.5092, 0.9095], ["Al", 0.3379, 0.502, 0.6674], ["O", 0.8815, 0.8934, 0.854], ["N", 0.8636, 0.0231, 0.9083], ["O", 0.975, 0.0112, 0.6502], ["N", 0.3605, 0.735, 0.959], ["N", 0.9653, 0.1852, 0.7018], ["O", 0.6166, 0.8097, 0.752], ["O", 0.3267, 0.5618, 0.7488], ["Al", 0.3514, 0.4798, 0.7801], ["O", 0.6938, 0.1924, 0.6938], ["Zr", 0.7021, 0.5244, 0.7868], ["Al", 0.7959, 0.3423, 0.6662], ["Al", 0.0369, 0.3427, 0.9479], ["O", 0.2027, 0.5575, 0.8464], ["O", 0.2567, 0.3712, 0.6978], ["O", 0.451, 0.8931, 0.7133], ["O", 0.3351, 0.3537, 0.9067], ["O", 0.5004, 0.1814, 0.7442], ["Zr", 0.661, 0.5094, 0.676], ["O", 0.9839, 0.1751, 0.8243], ["O", 0.1873, 0.3369, 0.9604], ["N", 0.6983, 0.6752, 0.7031], ["Zr", 0.7192, 0.5282, 0.9272], ["Zr", 0.046, 0.3939, 0.8283], ["O", 0.9829, 0.1647, 0.7616], ["O", 0.4565, 0.9683, 0.65], ["Al", 0.3731, 0.6382, 0.8363], ["O", 0.8957, 0.9193, 0.7271], ["O", 0.6513, 0.9346, 0.8067], ["Al", 0.8025, 0.1241, 0.6826], ["Zr", 0.8378, 0.838, 0.6803], ["Al", 0.903, 0.383, 0.8956], ["Al", 0.5263, 0.8861, 0.9456], ["O", 0.6792, 0.8985, 0.9617], ["O", 0.0634, 0.4248, 0.9144], ["O", 0.6576, 0.3475, 0.6478], ["O", 0.4938, 0.4711, 0.9588], ["O", 0.5116, 0.3368, 0.8506], ["O", 0.1309, 0.816, 0.956], ["Zr", 0.5375, 0.61, 0.729], ["Al", 0.4082, 0.8044, 0.8885], ["O", 0.7593, 0.2147, 0.9107], ["O", 0.0636, 0.4704, 0.7372], ["O", 0.2628, 0.289, 0.7566], ["O", 0.5241, 0.5087, 0.7703], ["O", 0.162, 0.9924, 0.7655], ["Zr", 0.0022, 0.833, 0.7429], ["Al", 0.5383, 0.0852, 0.7159], ["O", 0.3966, 0.088, 0.6965], ["O", 0.6026, 0.3013, 0.7969], ["O", 0.351, 0.6555, 0.6481], ["O", 0.4277, 0.65, 0.8005], ["Al", 0.6589, 0.2527, 0.7641], ["O", 0.9594, 0.9553, 0.9629], ["Zr", 0.1937, 0.6466, 0.9328], ["O", 0.2854, 0.1358, 0.6486], ["Al", 0.9665, 0.8146, 0.943], ["O", 0.0736, 0.9401, 0.9116], ["O", 0.08, 0.8239, 0.8179], ["O", 0.5673, 0.3002, 0.9188], ["Al", 0.8524, 0.0142, 0.9465], ["O", 0.9195, 0.9454, 0.8011], ["O", 0.5617, 0.9263, 0.9075], ["Al", 0.321, 0.007, 0.6633], ["Zr", 0.0142, 0.6591, 0.6733], ["O", 0.9638, 0.4812, 0.6482], ["O", 0.1731, 0.1028, 0.7064], ["O", 0.0593, 0.5007, 0.9646], ["Al", 0.4666, 0.2105, 0.8226], ["O", 0.9974, 0.4777, 0.797], ["O", 0.193, 0.3582, 0.6466], ["O", 0.7202, 0.0414, 0.8553], ["O", 0.9972, 0.7949, 0.7003], ["Al", 0.566, 0.9751, 0.8341], ["Al", 0.3357, 0.3327, 0.9446], ["Al", 0.6075, 0.5333, 0.8531], ["O", 0.2785, 0.8279, 0.9064], ["Al", 0.7375, 0.0588, 0.8933], ["O", 0.3116, 0.164, 0.9562], ["Al", 0.8363, 0.0041, 0.8289], ["Zr", 0.1162, 0.1552, 0.7926], ["N", 0.5929, 0.5224, 0.8931], ["Zr", 0.2508, 0.9286, 0.7964], ["O", 0.6867, 0.1177, 0.7506], ["O", 0.8265, 0.4841, 0.691], ["O", 0.5105, 0.4146, 0.7107], ["O", 0.3549, 0.1229, 0.8895], ["O", 0.4601, 0.0455, 0.825]]}, "structure_after_r2scan": {"lattice_angstrom": [[9.567, 5.524, 0.0], [-9.567, 5.524, 0.0], [0.0, 0.0, 46.056]], "sites_fractional": [["Ga", 0.9922, 0.4957, 0.6086], ["Ga", 0.1631, 0.8344, 0.6095], ["Ga", 0.9931, 0.9987, 0.6095], ["Ga", 0.166, 0.3376, 0.6073], ["Ga", 0.3311, 0.6648, 0.6088], ["Ga", 0.325, 0.1656, 0.609], ["Ga", 0.4953, 0.4994, 0.6102], ["Ga", 0.6632, 0.8314, 0.6095], ["Ga", 0.4946, 0.9965, 0.6093], ["Ga", 0.6601, 0.334, 0.6079], ["Ga", 0.8299, 0.6676, 0.6115], ["Ga", 0.8293, 0.1683, 0.6093], ["N", 0.1627, 0.6654, 0.5963], ["N", 0.3302, 1.0, 0.5953], ["N", 0.1593, 0.1659, 0.5951], ["N", 0.3331, 0.5014, 0.5941], ["N", 0.4972, 0.8329, 0.5953], ["N", 0.492, 0.3319, 0.5955], ["N", 0.6627, 0.665, 0.5958], ["N", 0.828, 0.0008, 0.5956], ["N", 0.6603, 0.1649, 0.5957], ["N", 0.8286, 0.5013, 0.5947], ["N", 0.9969, 0.8343, 0.5958], ["N", 0.9964, 0.3323, 0.5948], ["Ga", 0.1663, 0.6666, 0.5534], ["Ga", 0.3331, 0.0, 0.553], ["Ga", 0.1655, 0.1662, 0.5529], ["Ga", 0.3342, 0.5005, 0.5525], ["Ga", 0.5001, 0.8335, 0.553], ["Ga", 0.4987, 0.3335, 0.5531], ["Ga", 0.6664, 0.6662, 0.5535], ["Ga", 0.8327, 0.0002, 0.5532], ["Ga", 0.6656, 0.1662, 0.5531], ["Ga", 0.8328, 0.501, 0.5529], ["Ga", 0.9992, 0.8331, 0.5534], ["Ga", 0.9995, 0.3332, 0.5527], ["N", 0.0, 0.5, 0.5389], ["N", 0.1667, 0.8333, 0.5389], ["N", 0.0, 0.0, 0.5389], ["N", 0.1667, 0.3333, 0.5389], ["N", 0.3333, 0.6667, 0.5389], ["N", 0.3333, 0.1667, 0.5389], ["N", 0.5, 0.5, 0.5389], ["N", 0.6667, 0.8333, 0.5389], ["N", 0.5, 0.0, 0.5389], ["N", 0.6667, 0.3333, 0.5389], ["N", 0.8333, 0.6667, 0.5389], ["N", 0.8333, 0.1667, 0.5389], ["Ga", 0.0, 0.5, 0.4964], ["Ga", 0.1667, 0.8333, 0.4964], ["Ga", 0.0, 0.0, 0.4964], ["Ga", 0.1667, 0.3333, 0.4964], ["Ga", 0.3333, 0.6667, 0.4964], ["Ga", 0.3333, 0.1667, 0.4964], ["Ga", 0.5, 0.5, 0.4964], ["Ga", 0.6667, 0.8333, 0.4964], ["Ga", 0.5, 0.0, 0.4964], ["Ga", 0.6667, 0.3333, 0.4964], ["Ga", 0.8333, 0.6667, 0.4964], ["Ga", 0.8333, 0.1667, 0.4964], ["N", 0.1667, 0.6667, 0.4825], ["N", 0.3333, 1.0, 0.4825], ["N", 0.1667, 0.1667, 0.4825], ["N", 0.3333, 0.5, 0.4825], ["N", 0.5, 0.8333, 0.4825], ["N", 0.5, 0.3333, 0.4825], ["N", 0.6667, 0.6667, 0.4825], ["N", 0.8333, 1.0, 0.4825], ["N", 0.6667, 0.1667, 0.4825], ["N", 0.8333, 0.5, 0.4825], ["N", 0.0, 0.8333, 0.4825], ["N", 1.0, 0.3333, 0.4825], ["Ga", 0.1667, 0.6667, 0.44], ["Ga", 0.3333, 1.0, 0.44], ["Ga", 0.1667, 0.1667, 0.44], ["Ga", 0.3333, 0.5, 0.44], ["Ga", 0.5, 0.8333, 0.44], ["Ga", 0.5, 0.3333, 0.44], ["Ga", 0.6667, 0.6667, 0.44], ["Ga", 0.8333, 1.0, 0.44], ["Ga", 0.6667, 0.1667, 0.44], ["Ga", 0.8333, 0.5, 0.44], ["Ga", 0.0, 0.8333, 0.44], ["Ga", 1.0, 0.3333, 0.44], ["N", 0.0, 0.5, 0.4261], ["N", 0.1667, 0.8333, 0.4261], ["N", 0.0, 0.0, 0.4261], ["N", 0.1667, 0.3333, 0.4261], ["N", 0.3333, 0.6667, 0.4261], ["N", 0.3333, 0.1667, 0.4261], ["N", 0.5, 0.5, 0.4261], ["N", 0.6667, 0.8333, 0.4261], ["N", 0.5, 0.0, 0.4261], ["N", 0.6667, 0.3333, 0.4261], ["N", 0.8333, 0.6667, 0.4261], ["N", 0.8333, 0.1667, 0.4261], ["Ga", 0.0, 0.5, 0.3836], ["Ga", 0.1667, 0.8333, 0.3836], ["Ga", 0.0, 0.0, 0.3836], ["Ga", 0.1667, 0.3333, 0.3836], ["Ga", 0.3333, 0.6667, 0.3836], ["Ga", 0.3333, 0.1667, 0.3836], ["Ga", 0.5, 0.5, 0.3836], ["Ga", 0.6667, 0.8333, 0.3836], ["Ga", 0.5, 0.0, 0.3836], ["Ga", 0.6667, 0.3333, 0.3836], ["Ga", 0.8333, 0.6667, 0.3836], ["Ga", 0.8333, 0.1667, 0.3836], ["N", 0.1667, 0.6667, 0.3697], ["N", 0.3333, 1.0, 0.3697], ["N", 0.1667, 0.1667, 0.3697], ["N", 0.3333, 0.5, 0.3697], ["N", 0.5, 0.8333, 0.3697], ["N", 0.5, 0.3333, 0.3697], ["N", 0.6667, 0.6667, 0.3697], ["N", 0.8333, 1.0, 0.3697], ["N", 0.6667, 0.1667, 0.3697], ["N", 0.8333, 0.5, 0.3697], ["N", 0.0, 0.8333, 0.3697], ["N", 1.0, 0.3333, 0.3697], ["H", 0.3333, 1.0, 0.3476], ["H", 0.1667, 0.1667, 0.3476], ["H", 0.3333, 0.5, 0.3476], ["H", 0.5, 0.8333, 0.3476], ["H", 0.6667, 0.6667, 0.3476], ["H", 0.6667, 0.1667, 0.3476], ["H", 0.8333, 0.5, 0.3476], ["H", 0.0, 0.8333, 0.3476], ["H", 1.0, 0.3333, 0.3476], ["Ga", 0.0069, 0.502, 0.0018], ["Ga", 0.1644, 0.8277, 0.9975], ["Ga", 0.0014, 0.995, 0.0018], ["Ga", 0.1751, 0.3355, 0.0016], ["Ga", 0.3391, 0.674, 0.9982], ["Ga", 0.3346, 0.1638, 0.9976], ["Ga", 0.5036, 0.4983, 0.9979], ["Ga", 0.6704, 0.8376, 0.0011], ["Ga", 0.5069, 0.0078, 0.9995], ["Ga", 0.6767, 0.3372, 0.0004], ["Ga", 0.8362, 0.6641, 0.0018], ["Ga", 0.8424, 0.1689, 0.002], ["N", 0.1723, 0.6708, 0.0141], ["N", 0.334, 0.9978, 0.0113], ["N", 0.1702, 0.1647, 0.0135], ["N", 0.3403, 0.5057, 0.013], ["N", 0.5052, 0.8403, 0.014], ["N", 0.5027, 0.3297, 0.0129], ["N", 0.6672, 0.6672, 0.0129], ["N", 0.8378, 0.0006, 0.0152], ["N", 0.6738, 0.1679, 0.014], ["N", 0.8402, 0.5007, 0.0154], ["N", 0.0045, 0.8315, 0.0148], ["N", 0.0075, 0.3344, 0.0152], ["Ga", 0.1679, 0.6681, 0.0561], ["Ga", 0.3328, 0.9994, 0.0553], ["Ga", 0.1675, 0.1664, 0.0562], ["Ga", 0.335, 0.5019, 0.0558], ["Ga", 0.5002, 0.8342, 0.0562], ["Ga", 0.5, 0.3327, 0.0556], ["Ga", 0.666, 0.6663, 0.056], ["Ga", 0.8337, 0.9999, 0.0571], ["Ga", 0.6673, 0.1667, 0.0565], ["Ga", 0.8342, 0.4999, 0.0571], ["Ga", 0.0012, 0.8328, 0.0566], ["Ga", 0.0011, 0.3337, 0.0571], ["N", 0.0, 0.5, 0.0703], ["N", 0.1667, 0.8333, 0.0703], ["N", 0.0, 0.0, 0.0703], ["N", 0.1667, 0.3333, 0.0703], ["N", 0.3333, 0.6667, 0.0703], ["N", 0.3333, 0.1667, 0.0703], ["N", 0.5, 0.5, 0.0703], ["N", 0.6667, 0.8333, 0.0703], ["N", 0.5, 0.0, 0.0703], ["N", 0.6667, 0.3333, 0.0703], ["N", 0.8333, 0.6667, 0.0703], ["N", 0.8333, 0.1667, 0.0703], ["Ga", 0.0, 0.5, 0.1128], ["Ga", 0.1667, 0.8333, 0.1128], ["Ga", 0.0, 0.0, 0.1128], ["Ga", 0.1667, 0.3333, 0.1128], ["Ga", 0.3333, 0.6667, 0.1128], ["Ga", 0.3333, 0.1667, 0.1128], ["Ga", 0.5, 0.5, 0.1128], ["Ga", 0.6667, 0.8333, 0.1128], ["Ga", 0.5, 0.0, 0.1128], ["Ga", 0.6667, 0.3333, 0.1128], ["Ga", 0.8333, 0.6667, 0.1128], ["Ga", 0.8333, 0.1667, 0.1128], ["N", 0.1667, 0.6667, 0.1267], ["N", 0.3333, 1.0, 0.1267], ["N", 0.1667, 0.1667, 0.1267], ["N", 0.3333, 0.5, 0.1267], ["N", 0.5, 0.8333, 0.1267], ["N", 0.5, 0.3333, 0.1267], ["N", 0.6667, 0.6667, 0.1267], ["N", 0.8333, 1.0, 0.1267], ["N", 0.6667, 0.1667, 0.1267], ["N", 0.8333, 0.5, 0.1267], ["N", 0.0, 0.8333, 0.1267], ["N", 1.0, 0.3333, 0.1267], ["Ga", 0.1667, 0.6667, 0.1692], ["Ga", 0.3333, 1.0, 0.1692], ["Ga", 0.1667, 0.1667, 0.1692], ["Ga", 0.3333, 0.5, 0.1692], ["Ga", 0.5, 0.8333, 0.1692], ["Ga", 0.5, 0.3333, 0.1692], ["Ga", 0.6667, 0.6667, 0.1692], ["Ga", 0.8333, 1.0, 0.1692], ["Ga", 0.6667, 0.1667, 0.1692], ["Ga", 0.8333, 0.5, 0.1692], ["Ga", 0.0, 0.8333, 0.1692], ["Ga", 1.0, 0.3333, 0.1692], ["N", 0.0, 0.5, 0.1831], ["N", 0.1667, 0.8333, 0.1831], ["N", 0.0, 0.0, 0.1831], ["N", 0.1667, 0.3333, 0.1831], ["N", 0.3333, 0.6667, 0.1831], ["N", 0.3333, 0.1667, 0.1831], ["N", 0.5, 0.5, 0.1831], ["N", 0.6667, 0.8333, 0.1831], ["N", 0.5, 0.0, 0.1831], ["N", 0.6667, 0.3333, 0.1831], ["N", 0.8333, 0.6667, 0.1831], ["N", 0.8333, 0.1667, 0.1831], ["Ga", 0.0, 0.5, 0.2256], ["Ga", 0.1667, 0.8333, 0.2256], ["Ga", 0.0, 0.0, 0.2256], ["Ga", 0.1667, 0.3333, 0.2256], ["Ga", 0.3333, 0.6667, 0.2256], ["Ga", 0.3333, 0.1667, 0.2256], ["Ga", 0.5, 0.5, 0.2256], ["Ga", 0.6667, 0.8333, 0.2256], ["Ga", 0.5, 0.0, 0.2256], ["Ga", 0.6667, 0.3333, 0.2256], ["Ga", 0.8333, 0.6667, 0.2256], ["Ga", 0.8333, 0.1667, 0.2256], ["N", 0.1667, 0.6667, 0.2395], ["N", 0.3333, 1.0, 0.2395], ["N", 0.1667, 0.1667, 0.2395], ["N", 0.3333, 0.5, 0.2395], ["N", 0.5, 0.8333, 0.2395], ["N", 0.5, 0.3333, 0.2395], ["N", 0.6667, 0.6667, 0.2395], ["N", 0.8333, 1.0, 0.2395], ["N", 0.6667, 0.1667, 0.2395], ["N", 0.8333, 0.5, 0.2395], ["N", 0.0, 0.8333, 0.2395], ["N", 1.0, 0.3333, 0.2395], ["H", 0.3333, 1.0, 0.2616], ["H", 0.1667, 0.1667, 0.2616], ["H", 0.3333, 0.5, 0.2616], ["H", 0.5, 0.8333, 0.2616], ["H", 0.6667, 0.6667, 0.2616], ["H", 0.6667, 0.1667, 0.2616], ["H", 0.8333, 0.5, 0.2616], ["H", 0.0, 0.8333, 0.2616], ["H", 1.0, 0.3333, 0.2616], ["Al", 0.9788, 0.5093, 0.7619], ["O", 0.3699, 0.8328, 0.7753], ["O", 0.7123, 0.9524, 0.6976], ["Al", 0.4284, 0.5187, 0.8927], ["O", 0.4869, 0.4915, 0.6511], ["O", 0.663, 0.8385, 0.6496], ["O", 0.8395, 0.6789, 0.7664], ["O", 0.8215, 0.1981, 0.6487], ["O", 0.3567, 0.6258, 0.9033], ["Zr", 0.11, 0.312, 0.7309], ["O", 0.722, 0.3455, 0.9623], ["O", 0.2885, 0.1203, 0.8102], ["Zr", 0.2693, 0.6955, 0.7334], ["Al", 0.9056, 0.789, 0.8234], ["Zr", 0.7908, 0.0015, 0.7419], ["Al", 0.9056, 0.8907, 0.8924], ["O", 0.5318, 0.0393, 0.9567], ["N", 0.8353, 0.6799, 0.6524], ["N", 0.7462, 0.6099, 0.8264], ["Al", 0.4671, 0.2974, 0.8898], ["Al", 0.5133, 0.8012, 0.7822], ["Zr", 0.3602, 0.2203, 0.724], ["Zr", 0.1276, 0.1758, 0.6725], ["O", 0.9055, 0.3384, 0.8594], ["O", 0.8364, 0.7371, 0.9142], ["O", 0.8941, 0.1744, 0.9621], ["Zr", 0.5005, 0.8208, 0.6745], ["O", 0.4574, 0.5493, 0.8543], ["O", 0.1706, 0.841, 0.6502], ["O", 0.842, 0.6527, 0.9628], ["O", 0.4404, 0.8004, 0.8514], ["O", 0.1814, 0.6811, 0.6965], ["O", 0.0971, 0.6978, 0.7546], ["Al", 0.6429, 0.2089, 0.9375], ["O", 0.7929, 0.4166, 0.7599], ["O", 0.4178, 0.6353, 0.6979], ["O", 0.2134, 0.3555, 0.8046], ["Zr", 0.2643, 0.9931, 0.9216], ["O", 0.8684, 0.4974, 0.909], ["Al", 0.3386, 0.4977, 0.668], ["O", 0.88, 0.883, 0.8542], ["N", 0.8617, 0.0128, 0.9081], ["O", 0.9747, 0.0072, 0.65], ["N", 0.3587, 0.725, 0.9586], ["N", 0.9716, 0.1835, 0.7004], ["O", 0.6127, 0.799, 0.7524], ["O", 0.3262, 0.551, 0.7492], ["Al", 0.3489, 0.4672, 0.7806], ["O", 0.6965, 0.1916, 0.6941], ["Zr", 0.6999, 0.512, 0.7874], ["Al", 0.7959, 0.3398, 0.6666], ["Al", 0.0352, 0.333, 0.9478], ["O", 0.2009, 0.5409, 0.8475], ["O", 0.2629, 0.3618, 0.6983], ["O", 0.4502, 0.8882, 0.7134], ["O", 0.3336, 0.3415, 0.9065], ["O", 0.4998, 0.1746, 0.7444], ["Zr", 0.6612, 0.5068, 0.6762], ["O", 0.9801, 0.1614, 0.8238], ["O", 0.187, 0.3299, 0.9601], ["N", 0.6841, 0.6739, 0.7005], ["Zr", 0.7202, 0.5178, 0.927], ["Zr", 0.0445, 0.3792, 0.8285], ["O", 0.9807, 0.1535, 0.7612], ["O", 0.4564, 0.9619, 0.65], ["Al", 0.3704, 0.6232, 0.8367], ["O", 0.8933, 0.9111, 0.7274], ["O", 0.6478, 0.9229, 0.8064], ["Al", 0.8049, 0.1228, 0.6831], ["Zr", 0.8394, 0.8373, 0.6808], ["Al", 0.8996, 0.3691, 0.8953], ["Al", 0.5239, 0.8761, 0.9455], ["O", 0.6773, 0.8894, 0.9614], ["O", 0.0605, 0.4108, 0.9139], ["O", 0.6593, 0.3467, 0.6477], ["O", 0.4916, 0.4622, 0.9586], ["O", 0.5104, 0.324, 0.851], ["O", 0.1301, 0.8124, 0.9563], ["Zr", 0.5338, 0.5989, 0.7295], ["Al", 0.4052, 0.792, 0.8883], ["O", 0.7561, 0.2021, 0.9106], ["O", 0.0667, 0.4631, 0.7364], ["O", 0.2604, 0.2775, 0.7569], ["O", 0.5212, 0.4962, 0.7713], ["O", 0.159, 0.9798, 0.7658], ["Zr", 0.9965, 0.8207, 0.7436], ["Al", 0.5405, 0.0803, 0.7163], ["O", 0.4016, 0.0866, 0.6962], ["O", 0.6003, 0.2884, 0.7973], ["O", 0.3535, 0.6522, 0.6483], ["O", 0.4231, 0.6375, 0.8009], ["Al", 0.6567, 0.2421, 0.7646], ["O", 0.9577, 0.9475, 0.9628], ["Zr", 0.1939, 0.6325, 0.9317], ["O", 0.2876, 0.1314, 0.6483], ["Al", 0.9655, 0.8066, 0.9429], ["O", 0.0729, 0.9311, 0.9113], ["O", 0.0779, 0.8124, 0.818], ["O", 0.5667, 0.2896, 0.9189], ["Al", 0.8503, 0.0054, 0.9463], ["O", 0.915, 0.9303, 0.8011], ["O", 0.5573, 0.9148, 0.9074], ["Al", 0.3225, 0.0025, 0.6635], ["Zr", 0.0139, 0.6555, 0.6738], ["O", 0.9636, 0.4791, 0.6482], ["O", 0.1752, 0.096, 0.7059], ["O", 0.0584, 0.4926, 0.9641], ["Al", 0.4643, 0.1977, 0.823], ["O", 0.0009, 0.4628, 0.7964], ["O", 0.1941, 0.3555, 0.647], ["O", 0.717, 0.0272, 0.8553], ["O", 0.9916, 0.7864, 0.7008], ["Al", 0.5632, 0.9622, 0.8343], ["Al", 0.3343, 0.3231, 0.9444], ["Al", 0.6084, 0.5209, 0.8534], ["O", 0.2733, 0.813, 0.906], ["Al", 0.734, 0.0461, 0.8932], ["O", 0.3104, 0.1551, 0.9561], ["Al", 0.8332, 0.991, 0.8289], ["Zr", 0.113, 0.142, 0.7925], ["N", 0.5923, 0.5107, 0.8934], ["Zr", 0.2487, 0.9176, 0.7965], ["O", 0.6834, 0.1079, 0.7501], ["O", 0.8269, 0.4827, 0.6912], ["O", 0.5164, 0.4102, 0.7117], ["O", 0.3538, 0.1095, 0.8899], ["O", 0.457, 0.0324, 0.8252]]}, "definitions": "The barrier for holes is the channel's valence edge less the insulator's, and that for electrons is the insulator's conduction edge less the channel's. By our own rule, the glass's valence edge passes over one filled level for every 20 anions, which in oxides usually puts it 0.2 to 0.7 eV under the highest, and with nitrogen can put it further. Its conduction edge passes over up to as many empty levels that are spread over fewer than ten atoms.", "run_times": ["r²SCAN and HSE06 on the channel's crystal (4 atoms): 11 s on 16 vCPUs (Intel Xeon).", "melt, quench and vibrations of the glass with PET-MAD, 6 runs (118 atoms): 1,166 to 4,016 s each on 4 vCPUs (AMD EPYC, Intel Xeon).", "r²SCAN relaxation of the glass in the DFT code, 6 runs (118 atoms): 136 to 766 s each on 16 vCPUs (AMD EPYC, Intel Xeon).", "levels of the glass in the DFT code, once with HSE06 and twice with dielectric-dependent PBE0, 6 runs (118 atoms): 195 to 764 s each on 16 vCPUs (AMD EPYC, Intel Xeon).", "melt and quench of the insulator on the channel with PET-MAD, 10 runs (295 atoms): 1,204 to 1,750 s each on 16 vCPUs (AMD EPYC, Intel Xeon).", "r²SCAN relaxation of the stack in the DFT code, 10 runs (385 atoms): 396 to 827 s each on 16 vCPUs (Intel Xeon)."]}